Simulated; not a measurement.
{"title": "HF breaking the Ge–Ge back bond of (*Ge)₂GeF₂, on Ge(100)-(2×1), with one H on each dimer atom (after 1 HF)", "sort": "cleavage of a back bond", "process": "chemical etching, by neutral molecules or atoms in a vacuum, with no ions, light or solvent", "equation": "(*Ge)₂GeF₂ + HF(g) → (*Ge)GeF₃ + *GeH", "notation": "A star marks an atom that is bound to the rest of the solid, a dot a dangling bond, and (g) one molecule or atom in the gas.", "surface": "Ge(100)-(2×1), with one H on each dimer atom. On the reacting Ge atom, F took the place of H. The surface had already been through (*Ge)₂(*GeH)GeF + HF(g) → (*Ge)₂GeF₂ + *GeH₂. Each earlier step gave the lowest such product that a search found, whatever its barrier.", "molecules": ["HF, hydrogen fluoride"], "series": [{"series": "A molecule breaks one of a surface atom's bonds (the proton's relay: none; the surface: Ge(100)-(2×1), with one H on each dimer atom; the site: 1; the bond: to *Ge (a back bond); the atom's end groups: F₂; the atom's bonds to the solid: 2; the earlier steps: 1 × HF)", "what_changes": "the etchant", "here": "HF"}, {"series": "A molecule breaks one of a surface atom's bonds (the etchant: HF; the surface: Ge(100)-(2×1), with one H on each dimer atom; the site: 1; the bond: to *Ge (a back bond); the atom's end groups: F₂; the atom's bonds to the solid: 2; the earlier steps: 1 × HF)", "what_changes": "the proton's relay", "here": "none"}, {"series": "A molecule breaks one of a surface atom's bonds (the etchant: HF; the proton's relay: none; the atom's end groups: F₂; the atom's bonds to the solid: 2; the earlier steps: 1 × HF; the kind of bond: one to the solid)", "what_changes": "the surface and its site, and where an atom has unlike bonds the one that breaks", "here": "Ge(100)-(2×1), with one H on each dimer atom; site 1; (*Ge)₂GeF₂; bond to *Ge (a back bond)"}, {"series": "A molecule breaks one of a surface atom's bonds (the etchant: HF; the proton's relay: none; the surface: Ge(100)-(2×1), with one H on each dimer atom; the site: 1; the atom's end groups at first: F; the kind of bond: one to the solid; the earlier steps' gas: HF)", "what_changes": "the number of earlier steps on that atom, and where an atom has unlike bonds the one that breaks", "here": "1, (*Ge)₂GeF₂, bond to *Ge (a back bond)"}, {"series": "A molecule breaks one of a surface atom's bonds (the etchant: HX; the proton's relay: none; the surface: Ge(100)-(2×1), with one H on each dimer atom; the site: 1; the bond: to *Ge (a back bond); the atom's end groups: X₂; the atom's bonds to the solid: 2; the earlier steps: 1 × HX)", "what_changes": "the halogen X", "here": "F"}], "method": {"slab": "The slab was cut from the bulk crystal, with 7 atomic layers and an H-capped back. The lowest 2 layers and their H are held. For this record DFT relaxed all but the 32 held atoms of the slab's 82 (Ge₅₆H₂₄F₂), in a periodic cell of 11.31 by 11.31 Å at 90° (1.28 nm²) that is 25 Å high. The cell's sides and the held atoms' places were set beforehand, with our DFT code, another plane-wave PAW code.", "dft": "Plane-wave PAW DFT in VASP 6.6.1, with a cutoff of 500 eV, a 2×2 mesh of k-points shifted from Γ by 0.5 and 0.5 of a step, Gaussian smearing of 0.01 eV and a dipole correction. Each gas is one molecule in a box, at the same cutoff. The PAW datasets are VASP's F_GW_new, Ge_GW, Ge_d and H_GW, whose projectors are applied in real space on slabs. Of an element's two, the one with the d shell as valence is for its atoms in the bonds that the search named, those that leave, those bound to N, O or F before the step, and a gas's. Structures were converged on r²SCAN+rVV10's own forces, to 0.045 eV/Å unless a doubt says otherwise, by our optimiser, in which a learned potential only chooses the next point. Each energy is then a single point from a fresh start, with its total moment held at a whole number. Where a closed shell on a slab had orbitals that polarise easily, or a narrow gap, a start with opposed moments was tried too, and a triplet if that won, if the gap was narrow or, in r²SCAN+rVV10, if one atom had filled and empty levels close together. A molecule with a small gap was tried at other total moments. Other methods began from r²SCAN+rVV10's moments, and on a slab kept an open shell's total. The lowest state is given, and that search can miss a lower one. The values in HSE06-D3(BJ), rev-vdW-DF2 and RPBE are such single points on r²SCAN+rVV10's structures, and not those methods' own minima or saddles. RPBE has no dispersion term, so can put a state that dispersion binds, as it does a large adsorbed molecule, far too high. Short launches in RPBE start each run, seed its spins, and print the charges of r²SCAN+rVV10's orbitals, which they then hold still. Their energies and forces, of which VASP can warn, aren't used. HSE06's exact exchange is on VASP's coarser grid (PRECFOCK = Fast), which by an estimate puts about 1% of such cases off by 0.02 to 0.05 eV, or over 10% of a small value.", "search": "Paths were searched with the potential PET-MAD (PET-MAD-S 1.6, learned from r²SCAN without spin), with D3(BJ) added. From 2 choices of reacting atoms it relaxed 96 poses with the bonds half made, tried to climb from 2 of them to saddles, and drove the bonds from 10 other starts, and found 11 paths, repeats included. 2 of the lowest paths were then tried in DFT. The record gives one that runs downhill from the gas if there is one, and otherwise the lowest, preferring those without side reactions. Each saddle has a negative curvature in DFT, and was followed down on both sides. A lower path, or another reaction altogether, may exist. Any barrier between the gas and the path's start wasn't searched for in DFT. Beside those counts, a second search from 22 new starts, with another learned potential, offered DFT one further path. The path that is given came from it. The lowest product was also sought by a second search, from new starts.", "clusters": "A value “on a cluster” is the slab's in HSE06-D3(BJ), plus the named method's less HSE06-D3(BJ)'s on H13F3Ge6, which is cut from each structure around the reacting atoms, with H on its 11 cut bonds. A gas is its own cluster. Those runs are PySCF's, all-electron and scalar-relativistic (X2C), with density fitting and no counterpoise correction. The functionals are in x2c-TZVPPall with added diffuse functions, and the VV10 and rVV10 terms are evaluated on densities that were converged without them. Whatever the cluster leaves out, such as most of a molecule's binding by dispersion, stays the hybrid's. As a test of the cut, the change from r²SCAN+rVV10 to HSE06-D3(BJ) in the barrier differs by 0.02 eV between cluster and slab, or 1% of that value. In six steps of deposition, ωB97M-V's values on a cluster lay a mean 0.07 eV (6%) from its values on the whole slab in our DFT code, mostly binding more, and 0.19 eV (25%) for one adsorption.", "zero_point_terms": "They are harmonic, from the vibrations of 11 atoms at and around the reacting bonds, with all the others held. DFT's are from central differences of 0.03 Å, which soften the turning of an X–H, so that a free H₂'s or HF's reads up to about 200i cm⁻¹. "}, "known_errors": ["Where 17 saddles from the same search were set against experiments, mostly for small molecules on silicon and metals, r²SCAN+rVV10's energy from the gas was off by 0.38 eV on average (70% of their mean size), and too low in 16. Against seven measured activation energies of eliminations from silanes, halodisilanes and germanes in the gas, r²SCAN+rVV10 with zero-point terms was off by 0.18 eV on average (8%), and missed our mark on the changes between like reactions (0.28 eV off, or about 100% of their mean size). On those molecules ωB97M-V (7%) and CCSD(T) (5%) met our marks. The highest step of one atom's removal didn't predict the measured activation energies of eight whole etches of Si and SiO₂, and missed our mark. Three of those, all by halogens or their atoms, had a stage for which no path to a stable product was found, and the other five were off by 0.8 eV on average (about 80%). These checks, and any counts of repeated searches, are from calculations in our DFT code, another code. The quickest 26 of 28 steps that were searched afresh in both codes had the same sort of outcome, though in one a search found only a part of the path. Their r²SCAN+rVV10 barriers and other energies differed by a mean 0.018 eV (under 2%), and by at most 0.05 eV but for two reaction energies (0.13 and 0.28 eV), whose searches probably found different products. The other 2 weren't compared.", "In a random 44 steps with a whole barrier, a harder search from another seed moved that by a mean 0.04 eV (3%), and lowered no highest saddle by over 0.05 eV, but in two it found only a barrier 0.3 or 0.5 eV (5 or 48%) higher. Of eight with a partial or stray path, it lowered one by 1.05 eV (75% of those barriers' mean). Of 11 with no barrier, it gave a saddle in one. ", "Energies are electronic ones, extrapolated to no smearing, with no zero-point, thermal or entropy terms and no spin–orbit coupling. They hold for this slab and coverage, and the slab's size wasn't varied for this case.", "A surface that earlier steps prepared may not be in its lowest form. "], "reacting_bonds": {"mechanism_searched": "The reacting Ge atom gains F, and the Ge atom from which it parts gains H.", "site_and_mechanism": "directly", "bonds_to_form": ["Ge49–F83", "Ge42–H84"], "bonds_to_break": ["F83–H84", "Ge49–Ge42"]}, "outcome": "One saddle was found on the path.", "values": [{"quantity": "barrier", "definition": "The energy of the saddle less that of the adsorbed complex. The path itself starts 0.29 eV above the latter, and no barrier between those two was calculated.", "eV": {"r²SCAN+rVV10": 1.84, "HSE06-D3(BJ)": 2.03, "rev-vdW-DF2": 1.79, "RPBE": 1.82, "ωB97M-V on a cluster": 2.12}, "agreement": "The slab's 3 methods with dispersion span 0.24 eV, or 13% of r²SCAN+rVV10's value.", "zero_point_term_to_add_eV": {"r²SCAN+rVV10": -0.15}}, {"quantity": "saddle's energy from the gas", "definition": "The energy of the saddle less that of the reactants apart. It's negative where the saddle lies below the gas's level.", "eV": {"r²SCAN+rVV10": 1.36, "HSE06-D3(BJ)": 1.62, "rev-vdW-DF2": 1.35, "RPBE": 1.68, "ωB97M-V on a cluster": 1.71}, "agreement": "The slab's 3 methods with dispersion agree on the sign, and span 0.27 eV, or 20% of r²SCAN+rVV10's value. RPBE, without dispersion, has the same sign as r²SCAN+rVV10.", "zero_point_term_to_add_eV": {"r²SCAN+rVV10": -0.08}}, {"quantity": "reverse barrier", "definition": "The energy of the saddle less that of the path's end.", "eV": {"r²SCAN+rVV10": 1.48, "HSE06-D3(BJ)": 1.57, "rev-vdW-DF2": 1.35, "RPBE": 1.39, "ωB97M-V on a cluster": 1.81}, "agreement": "The slab's 3 methods with dispersion span 0.22 eV, or 15% of r²SCAN+rVV10's value.", "zero_point_term_to_add_eV": {"r²SCAN+rVV10": -0.08}}, {"quantity": "adsorption energy", "definition": "The energy of the adsorbed complex less that of the reactants apart. It's negative where the gas binds, before it reacts. Only places near the reacting sites were searched.", "eV": {"r²SCAN+rVV10": -0.48, "HSE06-D3(BJ)": -0.41, "rev-vdW-DF2": -0.44, "RPBE": -0.13, "ωB97M-V on a cluster": -0.41}, "agreement": "The slab's 3 methods with dispersion agree on the sign, and span 0.07 eV, or 15% of r²SCAN+rVV10's value. RPBE, without dispersion, has the same sign as r²SCAN+rVV10.", "zero_point_term_to_add_eV": {"r²SCAN+rVV10": 0.07}}, {"quantity": "reaction energy", "definition": "The energy of the path's end less that of the reactants apart. It's negative where the step releases energy. The product is the minimum in which this path ends, and may not be the lowest.", "eV": {"r²SCAN+rVV10": -0.13, "HSE06-D3(BJ)": 0.06, "rev-vdW-DF2": 0.0, "RPBE": 0.29, "ωB97M-V on a cluster": -0.1}, "agreement": "The slab's 3 methods with dispersion disagree on the sign, and span 0.19 eV, or 146% of r²SCAN+rVV10's value. RPBE, without dispersion, has the opposite sign to r²SCAN+rVV10.", "zero_point_term_to_add_eV": {"r²SCAN+rVV10": 0.01}}], "rate_constants": {"about": "log₁₀ of rates in s⁻¹ over one saddle at one site, by harmonic transition-state theory. Each takes its method's energies, and r²SCAN+rVV10's quantum vibrations of the atoms that the zero-point terms cover, with those under 50 cm⁻¹ raised to that. The spread is that of the methods with dispersion. It isn't the whole error, since tunnelling, other paths, anharmonic motion and the other atoms' entropy are left out. None is given where a barrier is too low for the theory, or from a molecule that the method binds by under 3kT. They haven't been checked against measurements, and aren't rates of growth or etching.", "tables": [{"of": "From the gas over the saddle. It's for a free site and an ideal gas at 1 Torr, and holds while adsorbed molecules mostly desorb again. None is given where they would mostly fill the site.", "rates": [{"celsius": 25, "log10_per_second": {"r²SCAN+rVV10": -18.2, "HSE06-D3(BJ)": -22.7, "rev-vdW-DF2": -18.1, "RPBE": -23.7, "ωB97M-V on a cluster": -24.2}, "spread_in_decades": 6.1}, {"celsius": 250, "log10_per_second": {"r²SCAN+rVV10": -9.0, "HSE06-D3(BJ)": -11.6, "rev-vdW-DF2": -9.0, "RPBE": -12.2, "ωB97M-V on a cluster": -12.4}, "spread_in_decades": 3.4}, {"celsius": 600, "log10_per_second": {"r²SCAN+rVV10": -4.0, "HSE06-D3(BJ)": -5.5, "rev-vdW-DF2": -4.0, "RPBE": -5.9, "ωB97M-V on a cluster": -6.1}, "spread_in_decades": 2.1}]}, {"of": "From the adsorbed complex over the saddle. The molecule can desorb instead, so this doesn't rank gases by how readily they react.", "rates": [{"celsius": 25, "log10_per_second": {"r²SCAN+rVV10": -16.1, "HSE06-D3(BJ)": -19.3, "rev-vdW-DF2": -15.3, "RPBE": null, "ωB97M-V on a cluster": -20.8}, "spread_in_decades": 5.5}, {"celsius": 250, "log10_per_second": {"r²SCAN+rVV10": -3.7, "HSE06-D3(BJ)": -5.6, "rev-vdW-DF2": -3.3, "RPBE": null, "ωB97M-V on a cluster": -6.4}, "spread_in_decades": 3.1}, {"celsius": 600, "log10_per_second": {"r²SCAN+rVV10": 2.9, "HSE06-D3(BJ)": 1.8, "rev-vdW-DF2": 3.2, "RPBE": null, "ωB97M-V on a cluster": 1.3}, "spread_in_decades": 1.9}]}, {"of": "Backwards from the path's end over the saddle.", "rates": [{"celsius": 25, "log10_per_second": {"r²SCAN+rVV10": -11.0, "HSE06-D3(BJ)": -12.4, "rev-vdW-DF2": -8.8, "RPBE": -9.4, "ωB97M-V on a cluster": -16.5}, "spread_in_decades": 7.7}, {"celsius": 250, "log10_per_second": {"r²SCAN+rVV10": -0.7, "HSE06-D3(BJ)": -1.5, "rev-vdW-DF2": 0.6, "RPBE": 0.2, "ωB97M-V on a cluster": -3.8}, "spread_in_decades": 4.4}, {"celsius": 600, "log10_per_second": {"r²SCAN+rVV10": 4.9, "HSE06-D3(BJ)": 4.4, "rev-vdW-DF2": 5.6, "RPBE": 5.4, "ωB97M-V on a cluster": 3.0}, "spread_in_decades": 2.6}]}]}, "notes": ["A separate search over sites and conformers found no product of this equation alone that lies more than 0.05 eV below this path's."], "states": {"about": "All of these are r²SCAN+rVV10's, unless a key names another method. An atom's number is its place in the cell, and a bonded neighbour is any atom within about 1.3 times the sum of the covalent radii, which at a saddle can be a mere contact. Energies count from the surface before the step, with any arriving gas far away. An imaginary wavenumber is from DFT's curvature along a direction that the optimiser's model gave, so its size is roughly a lower limit. Stiff vibrations are the harmonic ones above 1300 cm⁻¹, of the atoms around the reacting bonds alone. A slab's gap and edges are those of the whole thin slab at its k-points, surface states and underside included, so they aren't the material's own. Those points omit Γ, so they can overstate even the slab's gap, and serve only to compare states. Where a molecule has no bound empty level, its LUMO is a state of its box. The dipole is the whole cell's, and is positive where its positive end is on top. Bader's charges are left out where their basins were doubtful, and on a slab with covalent bonds between like atoms, where their signs can mislead. Hirshfeld's are on another scale, and are usually several times smaller. ", "in_order": [{"state": "the surface before the step", "is": "a minimum", "lengths_Å": {"Ge49–Ge42": 2.43}, "stiff_vibrations_per_cm": [2097], "bonded_neighbours_Å": {"Ge42": "Ge49 2.43, Ge50 2.44, Ge37 2.45, Ge34 2.47", "Ge49": "F81 1.75, F80 1.77, Ge42 2.43, Ge41 2.44"}, "hirshfeld_charges_e": {"Ge42": -0.01, "Ge49": 0.33}, "gap_eV": {"r²SCAN+rVV10": 1.46, "HSE06-D3(BJ)": 1.83}, "band_edges_from_the_vacuum_eV": {"r²SCAN+rVV10": {"highest_filled": -5.26, "lowest_empty": -3.79}, "HSE06-D3(BJ)": {"highest_filled": -5.45, "lowest_empty": -3.62}}, "dipole_e_Å": -0.27}, {"state": "the arriving gas", "is": "a molecule of HF", "lengths_Å": {"F83–H84": 0.92}, "stiff_vibrations_per_cm": [4055], "bonded_neighbours_Å": {"F83": "H84 0.92", "H84": "F83 0.92"}, "hirshfeld_charges_e": {"F83": -0.22, "H84": 0.22}, "homo_lumo_gap_eV": {"r²SCAN+rVV10": 9.72, "HSE06-D3(BJ)": 10.73}}, {"state": "the adsorbed complex", "is": "a minimum off the path, the lowest that was found with the gas whole, which may lie at another site", "energy_eV": -0.48, "lengths_Å": {"F83–H84": 0.95, "H84–F80": 1.6, "F83–F80": 2.53}, "stiff_vibrations_per_cm": [2094, 3509], "bonded_neighbours_Å": {"F80": "Ge49 1.81", "F83": "H84 0.95", "H84": "F83 0.95"}, "hirshfeld_charges_e": {"F80": -0.19, "F83": -0.2, "H84": 0.13}, "gap_eV": {"r²SCAN+rVV10": 1.47, "HSE06-D3(BJ)": 1.84}, "dipole_e_Å": -0.32}, {"state": "the path's start", "is": "a minimum", "energy_eV": -0.19, "lengths_Å": {"Ge49–F83": 3.49, "Ge42–H84": 3.24, "F83–H84": 0.93, "Ge49–Ge42": 2.44}}, {"state": "the saddle", "is": "a saddle", "energy_eV": 1.36, "lengths_Å": {"Ge49–F83": 1.96, "Ge42–H84": 1.81, "F83–H84": 1.17, "Ge49–Ge42": 3.02}, "angles_deg": {"H84–F83–Ge49": 80, "Ge42–Ge49–F83": 69, "F83–H84–Ge42": 168, "Ge49–Ge42–H84": 43}, "imaginary_wavenumber_per_cm": 780, "stiff_vibrations_per_cm": [2079], "bonded_neighbours_Å": {"Ge42": "H84 1.81, Ge37 2.44, Ge50 2.47, Ge34 2.47, Ge49 3.02", "Ge49": "F80 1.75, F81 1.75, F83 1.96, Ge41 2.48, Ge42 3.02", "F83": "H84 1.17, Ge49 1.96", "H84": "F83 1.17, Ge42 1.81"}, "hirshfeld_charges_e": {"Ge42": -0.03, "Ge49": 0.42, "F83": -0.13, "H84": 0.04}, "gap_eV": {"r²SCAN+rVV10": 1.35, "HSE06-D3(BJ)": 1.71}, "dipole_e_Å": -0.38}, {"state": "the path's end", "is": "a minimum", "energy_eV": -0.13, "lengths_Å": {"Ge49–F83": 1.73, "Ge42–H84": 1.55, "F83–H84": 2.66, "Ge49–Ge42": 3.64}, "stiff_vibrations_per_cm": [2006, 2099], "bonded_neighbours_Å": {"Ge42": "H84 1.55, Ge37 2.42, Ge50 2.43, Ge34 2.47", "Ge49": "F83 1.73, F81 1.75, F80 1.75, Ge41 2.44", "F83": "Ge49 1.73", "H84": "Ge42 1.55"}, "hirshfeld_charges_e": {"Ge42": 0.05, "Ge49": 0.47, "F83": -0.23, "H84": -0.08}, "gap_eV": {"r²SCAN+rVV10": 1.48, "HSE06-D3(BJ)": 1.85}, "dipole_e_Å": -0.41}]}, "structures": {"about": "Positions in Å of the reacting groups and the atoms that hold them, with the vacuum along +z. The minima and saddles are r²SCAN+rVV10's. The slab is periodic in its plane, so two bonded atoms may be printed a cell apart.", "the path's start": "Ge34 5.65 8.54 12.70; Ge37 8.45 5.61 12.52; Ge41 4.24 4.12 13.97; Ge42 7.17 7.08 14.00; Ge49 5.53 5.75 15.23; Ge50 9.08 7.94 15.27; F80 4.25 6.86 15.73; F81 6.09 5.23 16.81; F83 6.12 8.89 16.64; H84 7.01 8.67 16.82", "the saddle": "Ge34 5.66 8.49 12.75; Ge37 8.44 5.62 12.55; Ge41 4.17 4.07 13.95; Ge42 7.11 6.99 14.06; Ge49 5.14 5.44 15.76; Ge50 9.04 8.00 15.22; F80 4.23 6.92 15.98; F81 4.65 4.55 17.18; F83 6.68 6.02 16.83; H84 6.97 6.46 15.79", "the path's end": "Ge34 5.64 8.48 12.73; Ge37 8.52 5.62 12.46; Ge41 4.13 4.09 13.98; Ge42 7.22 7.03 13.95; Ge49 4.56 5.52 15.91; Ge50 9.03 7.93 15.30; F80 4.69 7.26 15.77; F81 3.03 5.48 16.76; F83 5.69 5.15 17.17; H84 6.51 5.94 14.77"}, "run_times": ["search for the lowest product with the learned potential PET-MAD and D3(BJ), 2 runs (82 to 84 atoms): 185 to 267 s each on 16 vCPUs (AMD EPYC).", "relaxations with the learned potential PET-MAD and D3(BJ) (82 atoms): 164 s on 8 vCPUs (AMD EPYC).", "search for the step's paths with the learned potential PET-MAD and D3(BJ) (84 atoms): 1,817 s on 16 vCPUs (AMD EPYC).", "starts for a second search with the learned potential PET-MAD and D3(BJ) (84 atoms): 263 s on 8 vCPUs (AMD EPYC).", "searches for saddles and their ends with a learned potential, and not DFT (84 atoms): 19 s on one shared H100.", "single points on a second search's paths with the learned potential PET-MAD and D3(BJ) (84 atoms): 34 s on 4 vCPUs (AMD EPYC).", "first guesses at the step's saddles with the learned potential PET-MAD and D3(BJ) (84 atoms): 210 s on 16 vCPUs (AMD EPYC).", "relaxations with a learned potential, and not DFT (84 atoms): 11 s on one shared H100.", "checks of the proposed structures with the learned potential PET-MAD and D3(BJ) (84 atoms): 25 s on 8 vCPUs (AMD EPYC).", "single points of a molecule or a capped cluster in HSE06-D3(BJ), ωB97M-V, r²SCAN+rVV10, in a triple-zeta basis, in PySCF, 4 runs (20 to 22 atoms): 177 to 349 s each on 16 vCPUs (AMD EPYC, Intel Xeon).", "single points of a molecule or a capped cluster in HSE06-D3(BJ), ωB97M-V, r²SCAN+rVV10, in a triple-zeta basis, in PySCF (2 atoms): 10 s on 8 vCPUs (AMD EPYC)."]}